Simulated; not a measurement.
{"formula": "Ca2Pd7In12", "space_group": "P-6", "property": "orbital make-up of the electronic states", "method": {"name": "r²SCAN, with Löwdin's projections of the states", "program": "our DFT code", "known_error": "In our tests on 61 crystals, our DFT code and VASP agreed within 0.05 eV on a centre and 1 point on a share nine times in ten, but another choice of orbitals often changes a share by 10 to 60% of itself, and typically moves a centre by 0.1 eV, or by 0.3 for an early metal's d and 0.7 for a metal's p."}, "notes": ["Our DFT code projects the states on free atoms' orbitals, made orthogonal by Löwdin's method, and our own script averages over energy, so counts and shares are approximate.", "A shell's centre is the mean energy of the middle 80% of its filled states, over all its element's atoms, and its marks are the means around their 10% and 90% points. Its count includes its share of the bonds, so a formally empty shell has one too.", "Energies are from the Fermi level, and states are counted down to −12 eV, or −17 for In 5s and In 5p. A shell may have gaps between its marks, so its centre is a mean and needn't be a level. Weight in a distant band can pull a mark far out, and the centre too.", "Densities of states are of both spins, and are converged to about 5%, except beside narrow peaks and in dips. Those at the Fermi level are averaged over about 0.1 eV, so beside a steep edge they take in its tail.", "The rest of the states lies in shells that aren't named, such as most elements' outer s, or in no orbital, as between the atoms. Most metals' empty p shells aren't projected on, so their neighbours' counts and shares take in part of that weight.", "The empty d shell of Ca is projected on for the shares, and not for the counts.", "The d shell of Ca is wide enough to take in part of the neighbours' states, so its weight at the Fermi level can be too high.", "These states are calculated without spin–orbit coupling, which would split In 5p."], "structure": {"cell": {"a": 10.794, "c": 4.408}, "sites": [["Ca", "1a", 0, 0, 0], ["Ca", "1d", "1/3", "2/3", 0.5], ["Pd", "1e", "2/3", "1/3", 0], ["Pd", "3j", 0.0276, 0.4563, 0], ["Pd", "3k", 0.2433, 0.2302, 0.5], ["In", "3j", 0.148, 0.747, 0], ["In", "3j", 0.3715, 0.194, 0], ["In", "3k", 0.0257, 0.2809, 0.5], ["In", "3k", 0.541, 0.417, 0.5]], "relaxed_in": "r²SCAN", "starting_structure": "a calculated one from the Alexandria database"}, "values": {"filled_shells": {"Pd 4d": {"electrons_per_atom": 9.4, "centre_eV": -3.29, "lower_mark_eV": -4.5, "upper_mark_eV": -2.1}, "In 5s": {"electrons_per_atom": 1.1, "centre_eV": -5.81, "lower_mark_eV": -8.7, "upper_mark_eV": -1.4}, "In 5p": {"electrons_per_atom": 2.1, "centre_eV": -3.28, "lower_mark_eV": -7.4, "upper_mark_eV": -0.5}}, "states_at_the_fermi_level_per_eV_per_atom": 0.34, "mean_states_per_eV_per_atom_in_ranges_from_the_fermi_level": {"−1.5 to 0 eV": 0.41, "−0.3 to 0 eV": 0.37, "0 to 0.3 eV": 0.28, "0 to 1.5 eV": 0.31}, "shares_at_the_fermi_level_percent": {"In 5p": 60, "Pd 4d": 17, "In 5s": 9, "Ca 3d": 8, "the rest": 7}, "states_at_the_fermi_level_per_eV_per_atom_of_its_element": {"Ca 3d": 0.28, "Pd 4d": 0.17, "In 5s": 0.053, "In 5p": 0.36}}, "ground_state": {"method": "r²SCAN", "program": "our DFT code", "energy_above_hull_meV_per_atom": 63, "magnetic_order": "none"}, "notes_on_the_results": {"notes": ["Within 1.5 eV of the Fermi level the density of states, per eV and atom and averaged over about 0.1 eV, is highest (0.49) at −1.05 eV. Within 1.5 eV of the Fermi level it is lowest (0.23) at +0.35 eV."]}, "run_times": {"this_property": ["Our DFT code, r²SCAN single point with density of states, 2 runs (21 atoms, 128 k-points, 735-point k-mesh for the density of states): 2.6 to 3.2 min each on 16 vCPUs (Intel Xeon).", "Of these, the runs added for the analysis of the shells (methods run: r²SCAN) used 51 vCPU-minutes.", "Of these, the runs added for the analysis of the Fermi level (methods run: r²SCAN) used 42 vCPU-minutes.", "A calculation may also rest on runs that weren't added for it."]}}